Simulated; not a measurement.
{"what": "The passage of one Mo atom through monolayer 1H-NbS₂ with one S vacancy in the upper face.", "series": ["Metals through monolayer 1H-NbS₂ with one S vacancy in the upper face (the metal changes)", "Mo through openings in monolayer 1H-NbS₂ (the opening changes)", "Mo through sheets with one chalcogen vacancy in the upper face (the sheet changes)"], "method": "Plane-wave PAW DFT in our DFT code, with a smooth cutoff about 450 eV, Gaussian smearing of 0.1 eV, a dipole correction and a search for lower electronic states at each minimum and top. Structures, and every value that names no other method, are from rev-vdW-DF2 on a shifted 2×2 k-mesh, at its own lattice constant. The values of r²SCAN+rVV10, RPBE are single points at those structures, and not their own minima or saddles. RPBE has no dispersion. In our tests r²SCAN+rVV10 made cells of this sheet magnetic with no guest, which is probably false and makes that method's values noisy. Each value under energies includes the change that rev-vdW-DF2 gave on a shifted 4×4 k-mesh. The periodic cell is neutral, with one guest, and the sheet free-standing, with no substrate, metal film or field. Energies are static, with no zero-point or thermal terms, and with collinear spin and no spin–orbit coupling.", "search": "The learned potential PET-MAD-S 1.6 proposed the structures: it dropped the atom on up to ten spots of each face (or of one, where they're alike) and put it at 16 random places in the sheet, all within 2.5 Å of the defect's middle, and relaxed 14 ways through, of which 3 had their minima relaxed in DFT. The minima and tops given here were then relaxed in rev-vdW-DF2, with every atom free and the cell fixed, the tops by a climbing elastic band. The atom was also dropped into the widest channel, and straight over the potential's best landing, in rev-vdW-DF2 itself. The path is the lowest over all those hops, which may be joined through copies by symmetry. Hops that looked far lower than the highest weren't climbed. No path was tried on which the atom stays behind in place of one of the sheet's, so a lower route may exist.", "lab_check": "The barriers are unchecked, as we found no measured one for a metal's passage through a known opening. Against related measurements, mostly on supported sheets or bulk crystals, r²SCAN+rVV10 missed two of our marks. Taking a top under the free atom's energy plus 0.3 eV as passable, it gave 4 of 5 reported outcomes (3 of them inferred with DFT's help), but not the only one that was blocked, Au at bilayer silica. For K on graphene it gave a binding 46% (0.46 eV) stronger, and a height just over 7% lower, than those on graphite, against marks of 25% and 7%. It met our marks on 6 bond lengths in graphene's holes (1.2% off on average; 4 are EXAFS fits of N-doped carbon powders) and on adatoms' sites and magnetism (5 of 6 right, but not Co's site).", "known_errors": "The search can miss a lower path or minimum. A second one, with other random starts and twice the effort, moved 5 of 58 random cases' barriers by over 0.1 eV: one down by 0.4 eV (53%), and four up by 8 to 14%. Another learned potential led DFT to a barrier over 0.1 eV lower in 2 of 27 (by 4 to 5%), and to such a deeper minimum in 1 of 28 (by 7% of its binding). Cells about twice as large moved 10 barriers by 0.05 eV on average (1.5% of their mean, but 45% of the smallest), and their binding energies by up to 7%, though the cases that depend most on the k-mesh weren't among them. In 4 cases VASP, on the same structures, differed by up to 0.02 eV in the barrier (at most 8%) and up to 0.13 eV in the binding energy (29% of that one).", "definitions": "A minimum counts if the guest has pulled none of the sheet's atoms from its place and lies within 3.3 Å of the defect's axis, or else only where no other was found. A landing is the lowest such one that an atom dropped from that side relaxed into, which can lie within the sheet, or at which the proposed paths stopped at over 2.1 Å from the middle on that side, if the way from there has the same top. A barrier is the path's top over that landing, so it leaves out the energy to get away again afterwards. The binding energy is the free atom's and the empty sheet's, less that of the deepest minimum that counts, which needn't lie on the path. A height is over the sheet's middle plane, as that lies about the atom. The solid metal is bcc Mo.", "empty_sheet": {"cell": "Nb16S31", "unstrained_lattice_constant_A": 3.332, "faces_are_alike": false, "widest_straight_channel_radius_to_the_nuclei_A": 1.91, "cell_moment_muB": {"rev-vdW-DF2": 0.0, "r²SCAN+rVV10": 0.02, "RPBE": 0.0}, "work_function_of_the_upper_face_eV": 6.08, "about": "This is the lowest form that was found from starts near the plain cut. One whose atoms have hopped to other sites could be lower.", "largest_move_as_the_opening_relaxed_A": 0.56}, "free_atom_moment_muB": {"rev-vdW-DF2": 6.0, "r²SCAN+rVV10": 6.0, "RPBE": 6.0}, "outcome": "A trap lies on the path, out of which the atom has to climb about 1.9 eV in rev-vdW-DF2, more than the barrier from above. On the way from below the atom meets a trap, out of which it has to climb about 1.9 eV in rev-vdW-DF2, more than the barrier from that side.", "energies": {"barrier_from_above_eV": {"rev-vdW-DF2": 1.47, "r²SCAN+rVV10": 1.67, "RPBE": 1.53}, "barrier_from_below_eV": {"rev-vdW-DF2": 1.52, "r²SCAN+rVV10": 1.73, "RPBE": 1.55}, "binding_energy_eV": {"rev-vdW-DF2": 5.4, "r²SCAN+rVV10": 4.56, "RPBE": 4.23}, "top_over_the_free_atom_eV": {"rev-vdW-DF2": -3.54, "r²SCAN+rVV10": -2.46, "RPBE": -2.43}, "top_over_the_deepest_minimum_eV": {"rev-vdW-DF2": 1.86, "r²SCAN+rVV10": 2.1, "RPBE": 1.8}, "deepest_minimum_over_the_solid_metal_eV": {"rev-vdW-DF2": 1.36}, "top_over_the_solid_metal_eV": {"rev-vdW-DF2": 3.22}, "deepest_minimum_over_an_adatom_on_the_perfect_sheet_eV": {"rev-vdW-DF2": 0.1, "r²SCAN+rVV10": -0.39, "RPBE": 0.12}, "top_over_an_adatom_on_the_perfect_sheet_eV": {"rev-vdW-DF2": 1.97, "r²SCAN+rVV10": 1.71, "RPBE": 1.91}}, "agreement": {"barrier_from_above": "The 3 functionals span 0.20 eV (14% of rev-vdW-DF2's value), and agree on the sign.", "binding_energy": "The 3 functionals span 1.17 eV (22% of rev-vdW-DF2's value), and agree on the sign.", "top_over_the_free_atom": "The 3 functionals span 1.11 eV (31% of rev-vdW-DF2's value), and agree on the sign."}, "landing_from_above": {"height_A": 1.87, "nearest_neighbours_A": {"S": [2.34, 2.48], "Nb": [2.49, 2.67, 3.35]}, "guest_hirshfeld_moment_muB": 0.0, "guest_bader_charge_e": 0.41, "largest_move_of_a_sheet_atom_A": 0.84, "cell_moment_muB": {"rev-vdW-DF2": 0.0, "r²SCAN+rVV10": 0.56, "RPBE": 0.01}, "work_function_of_the_upper_face_eV": 5.8}, "landing_from_below": {"height_A": -2.15, "nearest_neighbours_A": {"S": [2.24, 2.29, 2.29], "Nb": [2.81, 2.82, 3.1]}, "guest_hirshfeld_moment_muB": 0.0, "guest_bader_charge_e": 0.83, "largest_move_of_a_sheet_atom_A": 0.28, "cell_moment_muB": {"rev-vdW-DF2": 0.0, "r²SCAN+rVV10": 3.12, "RPBE": 0.0}, "work_function_of_the_upper_face_eV": 6.0}, "deepest_minimum": {"height_A": 1.35, "nearest_neighbours_A": {"S": [2.35, 2.47, 2.5, 2.78], "Nb": [2.57, 2.72, 3.21, 3.35]}, "guest_hirshfeld_moment_muB": 0.0, "guest_bader_charge_e": 0.66, "largest_move_of_a_sheet_atom_A": 0.64, "cell_moment_muB": {"rev-vdW-DF2": 0.0, "r²SCAN+rVV10": 2.84, "RPBE": 0.68}, "work_function_of_the_upper_face_eV": 5.81}, "top_of_the_path": {"height_A": 0.37, "nearest_neighbours_A": {"S": [2.39, 2.47, 2.55, 2.65], "Nb": [2.6, 2.62, 2.9, 3.08]}, "guest_hirshfeld_moment_muB": 0.0, "guest_bader_charge_e": 0.61, "sheet_bonds_opened": ["Nb–S from 2.38 to 4.11 Å", "Nb–S from 2.50 to 4.70 Å"], "sheet_bonds_made": ["Nb–S from 3.96 to 2.43 Å"], "largest_move_of_a_sheet_atom_A": 1.59, "cell_moment_muB": {"rev-vdW-DF2": 0.0, "r²SCAN+rVV10": 0.26, "RPBE": 0.0}, "work_function_of_the_upper_face_eV": 5.86, "energy_of_bending_the_sheet_alone_eV": 3.71}, "path": {"about": "From above to below, in rev-vdW-DF2, without the finer mesh. Energies count from the landing from above, and the images' include the smearing's entropy.", "steps": [{"minimum_eV": 0.0, "height_A": 1.87, "nearest_neighbours_A": {"S": [2.34, 2.48], "Nb": [2.49, 2.67, 3.35]}}, {"hop": "climbed", "top_eV": 0.31, "images_height_A": [1.87, 1.7, 1.36, 1.36, 1.35], "images_eV": [0.0, 0.3, -0.31, -0.33, -0.37], "images_cell_moment_muB": [0, 0, 0, 0, 0]}, {"minimum_eV": -0.37, "height_A": 1.35, "nearest_neighbours_A": {"S": [2.35, 2.47, 2.5, 2.78], "Nb": [2.57, 2.72, 3.21, 3.35]}}, {"hop": "climbed", "top_eV": 1.36, "images_height_A": [1.35, 1.36, 1.31, 1.28, 1.32, 1.31, 1.21, 0.87, 0.58], "images_eV": [-0.37, -0.34, -0.23, -0.07, 0.07, 0.15, 0.73, 1.37, 0.99], "images_cell_moment_muB": [0, 0, 0, 0, 0, 0, 0, 0, 0]}, {"minimum_eV": 0.96, "height_A": 0.58, "nearest_neighbours_A": {"S": [2.37, 2.39, 2.42, 2.46, 2.51], "Nb": [2.72, 2.77, 2.94, 3.14]}}, {"hop": "climbed", "top_eV": 1.5, "images_height_A": [0.58, 0.37, 0.18, -0.08, -0.34, -0.79], "images_eV": [0.99, 1.51, 1.29, 0.72, 0.48, 0.1], "images_cell_moment_muB": [0, 0, 0, 0, 0, 0]}, {"minimum_eV": 0.08, "height_A": -0.79, "nearest_neighbours_A": {"S": [2.25, 2.27, 2.38, 2.39], "Nb": [2.68, 2.95, 3.17, 3.22]}}, {"hop": "climbed", "top_eV": 0.48, "images_height_A": [-0.79, -0.85, -0.8, -0.71, -0.53], "images_eV": [0.1, 0.21, 0.49, 0.17, 0.04], "images_cell_moment_muB": [0, 0, 0, 0, 0]}, {"minimum_eV": 0.03, "height_A": -0.53, "nearest_neighbours_A": {"S": [2.34, 2.35, 2.36, 2.39], "Nb": [2.62, 3.09, 3.29, 3.35]}}, {"hop": "climbed", "top_eV": 0.9, "images_height_A": [-0.53, -0.68, -0.86, -1.29, -1.43, -1.41, -1.45], "images_eV": [0.04, 0.19, 0.41, 0.96, 0.84, 0.05, -0.37], "images_cell_moment_muB": [0, 0, 0, 0, 0, 0, 0]}, {"minimum_eV": -0.36, "height_A": -1.45, "nearest_neighbours_A": {"S": [2.35, 2.47, 2.5, 2.77], "Nb": [2.56, 2.72, 3.21, 3.35]}}, {"hop": "climbed", "top_eV": 0.07, "images_height_A": [-1.45, -1.55, -1.71, -2.06, -2.15], "images_eV": [-0.37, -0.17, 0.07, 0.03, -0.02], "images_cell_moment_muB": [0, 0, 0, 0, 0]}, {"minimum_eV": -0.02, "height_A": -2.15, "nearest_neighbours_A": {"S": [2.24, 2.29, 2.29], "Nb": [2.81, 2.82, 3.1]}}], "crosses_this_far_from_the_axis_A": 1.7, "higher_paths_tops_eV": [1.84, 1.87]}, "structures": {"about": "Cartesian positions in Å, from rev-vdW-DF2, of the guest and of 24 of the sheet's atoms about its way.", "cell": [[13.329, 0.0, 0.0], [-6.664, 11.543, 0.0], [0.0, 0.0, 17.0]], "empty": ["Nb -1.89 1.09 -0.05", "S 0.00 0.00 -1.00", "Nb -3.37 3.80 0.00", "S -1.65 2.89 1.57", "S -1.70 2.93 -1.62", "Nb 0.01 -2.19 -0.06", "S 1.67 -2.87 1.56", "S 1.69 -2.93 -1.63", "Nb 1.90 1.09 -0.06", "S 3.32 -0.01 1.56", "S 3.38 0.00 -1.63", "Nb 0.00 3.83 -0.02", "S 1.65 2.88 1.57", "S 1.69 2.93 -1.63", "S 0.00 5.74 1.56", "S 0.00 5.76 -1.57", "Nb 3.33 -1.92 -0.03", "Nb 3.37 3.80 0.00", "Nb -4.98 1.02 0.00", "S -3.33 -0.01 1.57", "S -3.38 0.00 -1.62", "Nb -3.31 -1.92 -0.02", "S -1.67 -2.87 1.57", "S -1.69 -2.93 -1.63"], "landing_from_above": ["Mo -0.34 1.04 1.73", "Nb -1.63 1.00 -0.40", "S 0.02 -0.05 -1.84", "Nb -3.37 3.88 -0.03", "S -1.69 2.93 1.57", "S -1.67 3.02 -1.69", "Nb 0.01 -1.87 -0.10", "S 1.60 -2.81 1.52", "S 1.64 -2.92 -1.59", "Nb 1.56 0.89 -0.14", "S 3.19 -0.02 1.53", "S 3.39 -0.01 -1.60", "Nb -0.01 3.88 0.00", "S 1.50 2.70 1.67", "S 1.67 2.89 -1.53", "S -0.01 5.76 1.60", "S 0.03 5.79 -1.53", "Nb 3.29 -1.92 -0.05", "Nb 3.29 3.85 0.11", "Nb -4.91 0.95 0.05", "S -2.96 0.04 1.50", "S -3.45 -0.07 -1.68", "Nb -3.27 -1.91 -0.04", "S -1.60 -2.81 1.54", "S -1.66 -2.93 -1.58"], "landing_from_below": ["Mo -0.01 1.60 -2.14", "Nb -1.83 1.16 -0.04", "S 0.00 -0.22 -0.83", "Nb -3.38 3.86 -0.01", "S -1.65 2.94 1.53", "S -1.76 3.04 -1.76", "Nb 0.00 -2.29 0.15", "S 1.75 -2.93 1.65", "S 1.66 -2.95 -1.55", "Nb 1.84 1.15 -0.05", "S 3.26 -0.02 1.56", "S 3.31 0.01 -1.65", "Nb 0.00 3.94 -0.10", "S 1.64 2.93 1.53", "S 1.75 3.03 -1.77", "S 0.00 5.76 1.54", "S 0.00 5.83 -1.63", "Nb 3.31 -1.90 -0.02", "Nb 3.37 3.86 -0.01", "Nb -4.95 0.95 -0.02", "S -3.26 -0.02 1.56", "S -3.31 0.01 -1.65", "Nb -3.31 -1.90 -0.02", "S -1.75 -2.94 1.65", "S -1.66 -2.95 -1.55"], "deepest_minimum": ["Mo 0.33 0.99 1.26", "Nb -1.89 1.14 -0.29", "S 0.04 -0.08 -0.98", "Nb -3.33 3.82 0.06", "S -1.44 2.67 1.61", "S -1.71 3.02 -1.71", "Nb 0.01 -2.16 0.18", "S 1.70 -2.89 1.71", "S 1.65 -2.95 -1.48", "Nb 2.02 1.30 -0.65", "S 2.95 0.06 1.41", "S 3.48 -0.19 -1.78", "Nb 0.00 3.88 -0.10", "S 1.69 2.91 1.41", "S 1.69 3.23 -1.91", "S 0.01 5.70 1.56", "S -0.04 5.84 -1.57", "Nb 3.33 -1.95 0.02", "Nb 3.41 3.89 -0.08", "Nb -5.02 0.98 -0.01", "S -3.27 0.01 1.49", "S -3.44 -0.11 -1.67", "Nb -3.36 -1.94 0.01", "S -1.73 -2.87 1.68", "S -1.64 -2.91 -1.49"], "top_of_the_path": ["Mo -0.55 1.09 0.62", "Nb -3.12 1.18 0.97", "S 0.01 -0.05 -1.40", "Nb -3.31 4.08 -0.11", "S -1.72 3.03 1.79", "S -1.73 2.39 -1.12", "Nb 0.07 -1.89 0.17", "S 1.80 -2.83 1.57", "S 1.62 -2.83 -1.54", "Nb 1.89 1.04 -0.37", "S 3.41 0.02 1.32", "S 3.43 -0.10 -1.83", "Nb -0.02 3.88 0.01", "S 1.45 2.56 1.55", "S 1.65 3.02 -1.70", "S 0.01 5.74 1.60", "S 0.04 5.78 -1.54", "Nb 3.44 -1.96 -0.13", "Nb 3.30 3.83 -0.04", "Nb -5.40 1.26 -0.88", "S -2.55 -0.43 2.45", "S -3.48 -0.08 -1.07", "Nb -3.23 -1.99 0.42", "S -1.44 -3.04 1.76", "S -1.66 -2.80 -1.33"]}, "run_times": ["relaxation with rev-vdW-DF2 in our DFT code (3 atoms): 11 s on 8 vCPUs (AMD EPYC).", "starting structures, relaxed by the learned potential PET-MAD-S 1.6 (47 atoms): 49 s on 4 vCPUs (AMD EPYC).", "rev-vdW-DF2 relaxations in our DFT code, with searches for lower electronic states, 30 runs (47 to 48 atoms): 53 to 618 s each on 16 vCPUs (AMD EPYC, Intel Xeon).", "a search for resting places and paths, by the learned potential PET-MAD-S 1.6 (48 atoms): 1,047 s on 8 vCPUs (Intel Xeon).", "rev-vdW-DF2 climbing elastic band in our DFT code, with a search for lower electronic states at its top, 9 runs (48 atoms): 310 to 851 s each on 16 vCPUs (AMD EPYC, Intel Xeon).", "single points in our DFT code, with searches for lower electronic states, by rev-vdW-DF2, r²SCAN+rVV10, RPBE, 6 runs (1 to 48 atoms): 28 to 1,620 s each on 16 vCPUs (AMD EPYC, Intel Xeon).", "single points in our DFT code, with searches for lower electronic states, by rev-vdW-DF2 (47 atoms): 85 s on 16 vCPUs (AMD EPYC).", "rev-vdW-DF2 relaxation of the solid metal in our DFT code (1 atoms): 11 s on 8 vCPUs (AMD EPYC)."]}